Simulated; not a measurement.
{"formula": "NiAlCrO4", "space_group": "P4_1", "property": "lattice thermal conductivity", "of": {"temperature_K": 600}, "method": {"name": "the phonons' Boltzmann equation with three-phonon, four-phonon and isotope scattering but none by spins, and wave-like tunnelling between branches, on forces from r²SCAN+U", "program": "The DFT code, phono3py 4.13 and FourPhonon 1.3, with our own scripts for the force constants", "known_error": "In our test of r²SCAN near 300 K on 44 crystals that are bonded in three dimensions, it lay typically 13% above single crystals' measured values and 50% above polycrystals', and one in ten was off by a factor of 2. None of those was a metal or a magnet, or held hydrogen."}, "notes": ["The crystal is taken as perfectly ordered, and any mixing of its elements on one kind of site, as in a solid solution, would usually lower the conductivity, and greatly if their masses differ widely.", "The conductivity is a mean over directions, for the perfect lattice as it is at 0 K, whether or not that survives to this temperature.", "The force constants were fitted to the forces in 70 randomly displaced supercells, with Born charges found by perturbation theory with PBEsol+U, on the crystal as relaxed in that, with a U of 2.8 eV on Cr and 6.2 eV on Ni.", "The forces are those of the ferrimagnetic state that was calculated, at 0 K. Heat that the spins carry is left out, and so is their scattering of phonons. That scattering would lower the lattice's part, above all where the spins are disordered. In our test at 300 K, MnF₂, MnO and MnTe, and NiO and Fe₂O₃ with a U, came out at 0.7 to 1.4 times their measured conductivities, but Cr₂O₃ at 3.4 times.", "The strongest bonds set the cubic forces' share, which says little of a loosely held atom.", "The carriers' medians are weighted by the heat that each mode carries, and that of the free path needn't be the product of the other two. These medians follow whichever modes still carry the heat, so more scattering can raise them.", "Branches are counted from the lowest at each wavevector.", "The phonons' mesh has 245 wavevectors, and a listed mode's share of the heat is that of all its equivalent wavevectors together. The modes nearest Γ also stand for the longer waves that the mesh misses, so their shares, and those of the lowest frequencies, depend on the mesh.", "Tunnelling between branches is in the conductivity, and is left out of the shares of the heat and of the medians.", "An element's sites are numbered in the order in which the structure lists them.", "The heat capacity and the diffusivity too are the vibrations' alone.", "Wavevectors q are in the reciprocal axes of the conventional cell.", "The remaining notes are on the crystal's structure and ground state.", "In our tests on oxides, the gap in r²SCAN with a U missed measured ones by 0.5 eV on average, and was about as often too wide as too narrow.", "r²SCAN+U can choose the wrong magnetic order, or give one to a crystal that really has none.", "With a U, an order of the d orbitals can distort a crystal far more than it really does."], "structure": {"cell": {"a": 5.771, "c": 8.297}, "sites": [["Ni", "4a", 0.2389, 0.2565, 0], ["Al", "4a", 0.2579, 0.5101, 0.3772], ["Cr", "4a", 0.0104, 0.7411, 0.1193], ["O", "4a", 0.0277, 0.2689, 0.3805], ["O", "4a", 0.035, 0.7528, 0.3581], ["O", "4a", 0.2487, 0.4871, 0.6084], ["O", "4a", 0.2729, 0.5197, 0.1481]], "relaxed_in": "r²SCAN+U (U = 2.4 eV on Ni and 1 eV on Cr)", "starting_structure": "a calculated one from the Open Quantum Materials Database"}, "values": {"conductivity_W_per_m_K": 4.8, "conductivity_by_axis_W_per_m_K": {"a": 4.6, "b": 4.6, "c": 5.3}, "isotopically_pure_conductivity_W_per_m_K": 4.8, "conductivity_in_100_nm_grains_W_per_m_K": 4.1, "conductivity_by_axis_within_one_100_nm_grain_W_per_m_K": {"a": 3.9, "b": 3.9, "c": 4.4}, "frequency_below_which_heat_is_carried_in_100_nm_grains_cm-1": {"50%": 107, "90%": 317}, "percent_of_heat_by_the_lowest_three_branches_in_100_nm_grains": 57, "lattice_thermal_diffusivity_mm2_per_s": 1.3, "isochoric_heat_capacity_MJ_per_m3_K": 3.81, "heat_carriers": {"median_free_path_nm": 15, "median_speed_km_per_s": 3.9, "median_lifetime_ps": 3.1, "percent_of_heat_capacity_that_carries_half_the_heat": 0.86}, "frequency_below_which_heat_is_carried_cm-1": {"50%": 93, "90%": 294}, "percent_of_heat_by_frequency_cm-1": {"0 to 50": 14, "50 to 100": 38, "100 to 150": 22, "150 to 200": 3, "200 to 250": 5, "250 to 300": 8, "300 to 350": 3, "350 to 400": 3, "over 400": 4}, "percent_of_heat_by_branch": {"1": 16, "2": 25, "3": 23, "4": 7, "5": 4, "6": 0, "7 to 84": 25}, "modes_that_carry_the_most_heat": [{"branch": 3, "at": "q = (1/7, 0, 0)", "equivalent_wavevectors": 4, "frequency_cm-1": 64, "speed_km_per_s": 7.5, "lifetime_ps": 8.4, "percent_of_heat": 5.5}, {"branch": 3, "at": "q = (1/7, 0, 1/5)", "equivalent_wavevectors": 8, "frequency_cm-1": 93, "speed_km_per_s": 7.3, "lifetime_ps": 4.6, "percent_of_heat": 5.0}, {"branch": 3, "at": "q = (0, 0, 1/5)", "equivalent_wavevectors": 2, "frequency_cm-1": 63, "speed_km_per_s": 7.7, "lifetime_ps": 13, "percent_of_heat": 4.5}, {"branch": 2, "at": "q = (1/7, 0, 0)", "equivalent_wavevectors": 4, "frequency_cm-1": 38, "speed_km_per_s": 4.6, "lifetime_ps": 16, "percent_of_heat": 4.0}, {"branch": 2, "at": "q = (1/7, 1/7, 1/5)", "equivalent_wavevectors": 8, "frequency_cm-1": 65, "speed_km_per_s": 4.6, "lifetime_ps": 6.9, "percent_of_heat": 2.6}, {"branch": 2, "at": "q = (1/7, 0, 1/5)", "equivalent_wavevectors": 8, "frequency_cm-1": 44, "speed_km_per_s": 4.1, "lifetime_ps": 7.3, "percent_of_heat": 2.4}, {"branch": 2, "at": "q = (0, 0, 1/5)", "equivalent_wavevectors": 2, "frequency_cm-1": 37, "speed_km_per_s": 4.5, "lifetime_ps": 18, "percent_of_heat": 2.0}, {"branch": 3, "at": "q = (1/7, 1/7, 1/5)", "equivalent_wavevectors": 8, "frequency_cm-1": 107, "speed_km_per_s": 6.4, "lifetime_ps": 2.6, "percent_of_heat": 1.9}], "heat_capacity_weighted_anharmonic_linewidth_percent_of_frequency": 2.2, "cubic_forces_at_classical_thermal_displacements_percent_of_harmonic": 20, "four_phonon_percent_of_heat_carrying_phonons_scattering": 6, "tunnelling_percent_of_conductivity": 20}, "ground_state": {"method": "r²SCAN+U", "program": "dft", "energy_above_hull_meV_per_atom": 35, "magnetic_order": "ferrimagnetic"}, "notes_on_the_results": {"notes": ["The conductivity would be 5% higher without four-phonon scattering, and unchanged in the relaxation-time approximation.", "Our own correction for the longest sound waves, which phono3py's mesh samples poorly, gives 12% of the conductivity.", "The grains' walls are taken to scatter every phonon. The conductivity in grains includes 0.96 W/(m K) of tunnelling, which was calculated again with the walls' scattering added to the modes' widths. The values by axis within one grain include tunnelling.", "Tunnelling isn't calculated again for the mean values without four-phonon scattering and with one isotope of each element, but is held at 0.95 W/(m K).", "By the fitted force constants, the lowest optical mode at Γ is 99 cm⁻¹, moving the atoms mostly perpendicular to c, with 37% of its kinetic energy on O (12% on O1 and 12% on O2), 27% on Cr, 23% on Ni and 13% on Al; and the lowest mode of the waves that double the cell, at X, is 80 cm⁻¹, moving the atoms mostly perpendicular to c, with 36% of its kinetic energy on Ni, 32% on O, 16% on Cr and 16% on Al. A mode can be low because its atoms are heavy, so these shares needn't show which atom is held most loosely.", "A separate calculation of its harmonic spectrum, by frozen waves, found no imaginary mode at its own wavevectors.", "The remaining notes are on the crystal's structure and ground state.", "The crystal's relaxation began in space group P4_122 with 28 atoms in the primitive cell, and didn't keep that symmetry."]}, "run_times": {"this_property": ["Drawing of randomly displaced supercells: 4 s on 4 vCPUs (Intel Xeon).", "r²SCAN+U single point, 74 runs (spin-polarised): from 33 s (84 atoms, 2×2×2 k-mesh) to 13 min (140 atoms, 9 k-points) on 16 vCPUs, summing to 3.8 h.", "PBEsol+U single point, 2 runs (28 atoms, 36 k-points, spin-polarised): 28 to 34 s each on 4 vCPUs (Intel Xeon).", "PBEsol+U search for the lowest filling of the orbitals (28 atoms, 8 k-points, spin-polarised, light settings): 3.3 min on 4 vCPUs (Intel Xeon).", "PBEsol+U relaxation, 2 runs (28 atoms, spin-polarised): 34 s (150 k-points, 2 steps) and 48 s (36 k-points, 7 steps) on 16 vCPUs (Intel Xeon).", "PBEsol+U single point with band energies, 3 runs (28 atoms, 150 k-points, spin-polarised): from 13 s (bands at 11 k-points) to 68 s (bands at 54 k-points) on 16 vCPUs, summing to 2.3 min.", "PBEsol+U DFPT permittivity and Born charges with their ground state (28 atoms, 64 k-points, spin-polarised): 20 min on 16 vCPUs (Intel Xeon).", "phono3py and FourPhonon, phonon Boltzmann transport with three-phonon scattering and randomly sampled four-phonon processes, after a fit of force constants to given forces (28 atoms, 245 three-phonon q-points): 10 min on 16 vCPUs (Intel Xeon).", "Together these used 71 vCPU-hours."]}}